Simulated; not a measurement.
{"formula": "MgRh3", "space_group": "I4/mmm", "property": "electric field gradients and quadrupole couplings", "method": {"name": "r²SCAN", "program": "dft", "known_error": "In our tests on 74 crystals, 83 quadrupole couplings of various elements lay typically 10% from the measured ones, and within 25% four times in five, though small ones can be far off."}, "notes": ["The gradients are for atoms at rest. Vzz is the tensor's principal value of largest size. A coupling is the size of eQVzz/h, for the isotope's tabulated quadrupole moment Q (Stone, IAEA, INDC(NDS)-0833, 2021). A site's number counts its element's sites in the structure's order."], "caution": "Some of these results are doubtful; see the notes after them.", "values": {"sites": {"Mg": {"Vzz_1e21_V_per_m2": 0.09, "asymmetry": 0.0, "Vzz_axis": "along c", "isotope": "25Mg", "quadrupole_coupling_size_MHz": 0.416, "highest_NQR_line_MHz": 0.125}, "Rh1": {"Vzz_1e21_V_per_m2": -1.25, "asymmetry": 0.0}, "Rh2": {"Vzz_1e21_V_per_m2": 0.42, "asymmetry": 0.0}}}, "structure": {"cell": {"a": 3.836, "c": 7.693}, "sites": [["Mg", "2a", 0, 0, 0], ["Rh", "2b", 0, 0, 0.5], ["Rh", "4d", 0, 0.5, 0.25]], "relaxed_in": "r²SCAN", "starting_structure": "a calculated one from the Alexandria database"}, "ground_state": {"method": "r²SCAN", "program": "dft", "energy_above_hull_meV_per_atom": 37, "magnetic_order": "none"}, "notes_on_the_results": {"notes": ["At Rh1 and Rh2, a coarser mesh of k-points may change the gradient by up to a quarter, or by 0.04 × 10²¹ V/m² where it is small.", "The remaining notes are on the crystal's structure and ground state.", "The crystal lies 37 meV per atom above another structure of this formula, one from the Materials Project in space group Imm2."]}, "run_times": {"this_property": ["r²SCAN single point with electric field gradients (4 atoms, 18,000 k-points): 18 s on 16 vCPUs (Intel Xeon).", "r²SCAN single point with electric field gradients (4 atoms, 6,615 k-points): 30 s on 4 vCPUs (Intel Xeon).", "Together these used 6.8 vCPU-minutes."]}}